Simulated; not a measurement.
{"formula": "Nb2O3", "space_group": "C2/c", "property": "lattice thermal conductivity", "of": {"temperature_K": 300}, "method": {"name": "the phonons' Boltzmann equation with three-phonon, four-phonon and isotope scattering but none by electrons, and wave-like tunnelling between branches, on forces from r²SCAN", "program": "The DFT code, phono3py 4.13 and FourPhonon 1.3, with our own scripts for the force constants", "known_error": "In our test on six metals, against the lattice's part in published calculations that have the electrons' scattering, three came within 15% and three were about 2 to 4 times too high, and four carbides and nitrides that we checked for their high values were 4 to 9 times too high."}, "notes": ["The conductivity is a mean over directions, for the perfect lattice as it is at 0 K, whether or not that survives to this temperature.", "The force constants were fitted to the forces in 142 randomly displaced supercells, without the long-range forces of Born charges, which need a gap.", "In r²SCAN the crystal has no gap, or one of under 0.1 eV. Heat that electrons carry, which is most of a good metal's, is left out, and so is their scattering of phonons. In our test, InAs, InSb and black phosphorus, whose calculated gaps are under 0.1 eV, came within 13% of their measured conductivities. Cu, TiC and θ-TaN came within 15% of the lattice's part in published calculations that have that scattering, but W was 4 times as high. Al was about 2 to 3.5 times as high as published even without it. TiN, HfN, TaC and NbC, which were checked for their high values, were 4 to 9 times as high as published lattice parts.", "The strongest bonds set the cubic forces' share, which says little of a loosely held atom.", "The carriers' medians are weighted by the heat that each mode carries, and that of the free path needn't be the product of the other two. These medians follow whichever modes still carry the heat, so more scattering can raise them.", "Branches are counted from the lowest at each wavevector.", "The phonons' mesh has 990 wavevectors, and a listed mode's share of the heat is that of all its equivalent wavevectors together. The modes nearest Γ also stand for the longer waves that the mesh misses, so their shares, and those of the lowest frequencies, depend on the mesh.", "Tunnelling between branches is in the conductivity, and is left out of the shares of the heat and of the medians.", "The grains' walls are taken to scatter every phonon. The values by axis within one grain include tunnelling.", "The heat capacity and the diffusivity too are the vibrations' alone.", "The supercells' electrons are smeared by 0.2 eV, which weakens any anomaly that comes from the Fermi surface.", "Wavevectors q are in the reciprocal axes of the conventional cell."], "caution": "The crystal's structure or ground state is in some doubt; see the notes after the results.", "structure": {"cell": {"a": 9.343, "b": 5.236, "c": 5.179, "beta": 116.91}, "sites": [["Nb", "8f", 0.0833, 0.2096, 0.032], ["O", "4e", 0, 0.4497, 0.25], ["O", "8f", 0.1802, 0.1351, 0.74]], "relaxed_in": "r²SCAN", "starting_structure": "a calculated one from the Alexandria database"}, "values": {"conductivity_W_per_m_K": 24, "conductivity_by_axis_W_per_m_K": {"a": 24, "b": 26, "c": 22}, "isotopically_pure_conductivity_W_per_m_K": 24, "conductivity_in_100_nm_grains_W_per_m_K": 13, "conductivity_by_axis_within_one_100_nm_grain_W_per_m_K": {"a": 12, "b": 14, "c": 12}, "frequency_below_which_heat_is_carried_in_100_nm_grains_cm-1": {"50%": 124, "90%": 244}, "percent_of_heat_by_the_lowest_three_branches_in_100_nm_grains": 72, "lattice_thermal_diffusivity_mm2_per_s": 8.5, "isochoric_heat_capacity_MJ_per_m3_K": 2.79, "heat_carriers": {"median_free_path_nm": 80, "median_speed_km_per_s": 3.9, "median_lifetime_ps": 17, "percent_of_heat_capacity_that_carries_half_the_heat": 1.2}, "frequency_below_which_heat_is_carried_cm-1": {"50%": 95, "90%": 201}, "percent_of_heat_by_frequency_cm-1": {"0 to 50": 19, "50 to 75": 17, "75 to 100": 17, "100 to 125": 15, "125 to 150": 11, "150 to 175": 7, "175 to 200": 3, "200 to 225": 2, "225 to 250": 3, "over 250": 5}, "percent_of_heat_by_branch": {"1": 30, "2": 27, "3": 27, "4": 4, "5": 2, "6": 2, "7 to 30": 9}, "modes_that_carry_the_most_heat": [{"branch": 3, "at": "q = (1/5, 0, −1/11)", "equivalent_wavevectors": 2, "frequency_cm-1": 53, "speed_km_per_s": 6.8, "lifetime_ps": 93, "percent_of_heat": 2.5}, {"branch": 3, "at": "q = (0, 1/9, 0)", "equivalent_wavevectors": 2, "frequency_cm-1": 57, "speed_km_per_s": 7.9, "lifetime_ps": 64, "percent_of_heat": 2.4}, {"branch": 3, "at": "q = (0, 0, 1/11)", "equivalent_wavevectors": 2, "frequency_cm-1": 43, "speed_km_per_s": 6.5, "lifetime_ps": 110, "percent_of_heat": 2.3}, {"branch": 1, "at": "q = (1/5, 1/9, −1/11)", "equivalent_wavevectors": 4, "frequency_cm-1": 43, "speed_km_per_s": 4.0, "lifetime_ps": 130, "percent_of_heat": 2.0}, {"branch": 3, "at": "q = (0, 1/9, 1/11)", "equivalent_wavevectors": 4, "frequency_cm-1": 76, "speed_km_per_s": 7.6, "lifetime_ps": 29, "percent_of_heat": 1.6}, {"branch": 3, "at": "q = (1/5, 1/9, −1/11)", "equivalent_wavevectors": 4, "frequency_cm-1": 76, "speed_km_per_s": 7.2, "lifetime_ps": 28, "percent_of_heat": 1.4}, {"branch": 3, "at": "q = (1/5, 1/9, 0)", "equivalent_wavevectors": 4, "frequency_cm-1": 84, "speed_km_per_s": 7.6, "lifetime_ps": 25, "percent_of_heat": 1.4}, {"branch": 3, "at": "q = (1/5, 0, 0)", "equivalent_wavevectors": 2, "frequency_cm-1": 63, "speed_km_per_s": 7.7, "lifetime_ps": 39, "percent_of_heat": 1.3}], "heat_capacity_weighted_anharmonic_linewidth_percent_of_frequency": 0.67, "cubic_forces_at_classical_thermal_displacements_percent_of_harmonic": 13, "four_phonon_percent_of_heat_carrying_phonons_scattering": 1, "tunnelling_percent_of_conductivity": 1}, "ground_state": {"method": "r²SCAN", "program": "dft", "energy_above_hull_meV_per_atom": 39, "magnetic_order": "none"}, "notes_on_the_results": {"notes": ["The conductivity would be 1% higher without four-phonon scattering, and unchanged in the relaxation-time approximation.", "Our own correction for the longest sound waves, which phono3py's mesh samples poorly, gives 12% of the conductivity.", "By the fitted force constants, the lowest optical mode at Γ is 170 cm⁻¹, with 96% of its kinetic energy on Nb; and the lowest mode of the waves that double the cell, at the zone-boundary point q = (1, 0, 0), is 110 cm⁻¹, moving the atoms mostly along c, with 83% of its kinetic energy on Nb and 17% on O. A mode can be low because its atoms are heavy, so these shares needn't show which atom is held most loosely.", "A separate calculation of its harmonic spectrum, by frozen waves, found no imaginary mode at its own wavevectors.", "The remaining notes are on the crystal's structure and ground state.", "The crystal lies 39 meV per atom above another structure of this formula, one built by analogy with a form of TiNb₃O₆, in space group R-3."]}, "run_times": {"this_property": ["Drawing of randomly displaced supercells: 2 s on 4 vCPUs (Intel Xeon).", "r²SCAN single point, 146 runs: from 11 s (30 atoms, 45 k-points) to 36 s (50 atoms, 4×4×4 k-mesh) on 16 vCPUs (AMD EPYC), summing to 49 min.", "phono3py and FourPhonon, phonon Boltzmann transport with three-phonon scattering and randomly sampled four-phonon processes, after a fit of force constants to given forces (10 atoms, 990 three-phonon q-points): 5.9 min on 16 vCPUs (AMD EPYC).", "Together these used 15 vCPU-hours."]}}